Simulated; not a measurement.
{"formula": "CsPo2O6", "space_group": "Fd-3m", "property": "electric field gradients and quadrupole couplings", "method": {"name": "r²SCAN", "program": "dft", "known_error": "These runs use's own PAW data, which differ from the ground state's."}, "notes": ["The gradients are for atoms at rest. Vzz is the tensor's principal value of largest size. A coupling is the size of eQVzz/h, for the isotope's tabulated quadrupole moment Q (Stone, IAEA, INDC(NDS)-0833, 2021).", "Spin–orbit coupling is left out, which can move the gradients at and beside Po. In our tests it moved some heavy elements' by next to nothing, and Bi's in Bi₂Se₃ by over half.", "We haven't compared a gradient at Po with measurement, so the known error doesn't cover it.", "The remaining notes are on the crystal's structure and ground state.", "Nearly all the compounds of Po from which the hull is built are copies of like elements' compounds, so a missing competing phase is likelier than usual."], "caution": "Some of these results are doubtful; see the notes after them.", "structure": {"origin_choice": 2, "cell": {"a": 10.929}, "sites": [["Cs", "8a", 0.125, 0.125, 0.125], ["Po", "16d", 0.5, 0.5, 0.5], ["O", "48f", 0.4301, 0.125, 0.125]], "relaxed_in": "r²SCAN", "starting_structure": "a guess, made by putting other elements into another crystal's structure, with its cell estimated from like compounds, by learned potentials and a fit to DFT's volumes"}, "values": {"sites": {"Cs": {"Vzz_1e21_V_per_m2": 0.0}, "Po": {"Vzz_1e21_V_per_m2": -10.6, "asymmetry": 0.0}, "O": {"Vzz_1e21_V_per_m2": 15.4, "asymmetry": 0.39, "Vzz_axis": "along ⟨110⟩", "isotope": "17O", "quadrupole_coupling_size_MHz": 9.56, "highest_NQR_line_MHz": 2.79}}}, "ground_state": {"method": "r²SCAN", "program": "dft", "energy_above_hull_meV_per_atom": 31, "magnetic_order": "none"}, "notes_on_the_results": {"notes": ["By Löwdin's projections in the DFT code, O's p orbital along the axis of Vzz holds 1.39 electrons, and the two across it 1.80 each on average. These counts move charge from anions to cations, so they compare only between sites with like neighbours, and to about 0.03 electron. In our tests such counts followed large changes of a gradient, but not always those of about 10%.", "At Po, a coarser mesh of k-points may change the gradient by up to a quarter, or by 0.04 × 10²¹ V/m² where it is small.", "The remaining notes are on the crystal's structure and ground state.", "The crystal's relaxation began in space group R-3m with 18 atoms in the primitive cell, and ended within 0.03 Å of the higher symmetry of space group Fd-3m.", "The ground state's bands, in r²SCAN, touch or overlap only slightly, and that functional can close a real gap."]}, "run_times": {"this_property": ["r²SCAN single point with electric field gradients (18 atoms, 9×9×9 k-mesh): 39 s on 4 vCPUs (Intel Xeon).", "r²SCAN single point with electric field gradients on a coarser k-mesh as a check (18 atoms, 7×7×7 k-mesh): 27 s on 4 vCPUs (Intel Xeon).", "r²SCAN single point (18 atoms, 5×5×5 k-mesh): 8 s on 4 vCPUs (AMD EPYC).", "Together these used 4.9 vCPU-minutes."]}}